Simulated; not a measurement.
{"formula": "Co8MnS8", "space_group": "Fm-3m", "property": "relaxed structure and formation energy", "method": {"name": "r²SCAN", "program": "dft", "known_error": "On magnetic metals in our tests, it missed measured formation enthalpies by 0.08 eV per atom and volumes by 2% on average. Its competing phases and elements may have used any of our builds. Put on one zero, their energies agreed within 0.13 meV per atom in nine of ten, but about one magnetic run in fifty ended in another state."}, "notes": ["A learned potential took the relaxation's first steps, and DFT finished it. No distortion of lower symmetry was looked for, except any that an order of spins or orbitals brings, so the crystal may be unstable against one.", "The hull is built from a list of measured and predicted phases of these elements, in the same method. Most of those were relaxed by a learned potential and then loosely by DFT, which in a few left the potential's cell as it was.", "In our tests the cohesive energies of 22 transition metals missed by 0.4 eV per atom on average, and a compound carries its elements' errors in proportion.", "The states at the Fermi level are averaged over about 0.1 eV.", "A label such as S1 counts that element's sites, in the structure's order.", "Our list of phases has no other structure of this formula, so none was compared.", "r²SCAN can give a metal moments that are too large, or that the real one lacks, and can choose the wrong order.", "r²SCAN puts the magnetic metals Cr, Fe and Co too low in energy beside many of their compounds, so this crystal's energy above the hull may be too high."], "values": {"formation_energy_eV_per_atom": -0.437, "energy_above_hull_meV_per_atom": 115, "cohesive_energy_eV_per_atom": 4.24, "band_gap_eV": 0.0, "states_at_fermi_level_per_eV_per_atom": 0.49, "unenhanced_sommerfeld_coefficient_mJ_per_K2_per_mol_of_atoms": 1.16, "density_g_per_cm3": 5.18, "volume_Å3_per_atom": 14.77, "magnetic_order": "ferrimagnetic", "kind_of_order_is_decided_in_this_method": true, "net_moment_μB_per_formula_unit": 2.0, "dimensions_of_bonding": 3, "is_polar": false, "nearest_neighbours_Å": {"Co–S": 2.15, "Mn–S": 2.48}, "neighbours": {"Co": "4 S (1 at 2.15 and 3 at 2.19 Å) and 3 Co at 2.53 Å [CoS₄ tetrahedron]", "Mn": "6 S at 2.48 Å [MnS₆ octahedron]", "S1": "4 Co at 2.15 Å", "S2": "4 Co at 2.19 Å and 1 Mn at 2.48 Å"}, "lowest_mixture_of_other_formulas": [{"formula": "CoS", "space_group": "F-43m", "share_of_atoms": 0.824, "formation_energy_eV_per_atom": -0.51, "structure_is_from": "our own calculations"}, {"formula": "MnS", "space_group": "F-43m", "share_of_atoms": 0.118, "formation_energy_eV_per_atom": -1.12, "structure_is_from": "the Materials Project"}, {"formula": "Co", "share_of_atoms": 0.059}], "energy_above_that_mixture_meV_per_atom": 115}, "structure": {"cell": {"a": 10.014}, "sites": [["Co", "32f", 0.3738, 0.3738, 0.3738], ["Mn", "4a", 0, 0, 0], ["S", "8c", 0.25, 0.25, 0.25], ["S", "24e", 0.2473, 0, 0]], "relaxed_in": "r²SCAN", "before_relaxation": {"source": "a guess, made by putting other elements into another crystal's structure, and relaxing or resizing it with learned potentials", "space_group": "Fm-3m", "cell": {"a": 9.927}, "sites": [["Co", "32f", 0.373, 0.373, 0.373], ["Mn", "4a", 0, 0, 0], ["S", "8c", 0.25, 0.25, 0.25], ["S", "24e", 0.2484, 0, 0]]}}, "notes_on_the_results": {"notes": ["Through its 4 S, Co shares edges with 3 Co, and corners with 6 Co (Co–S–Co 109°) and 3 Mn. Through its 6 S, Mn shares corners with 24 Co.", "The formation energy is relative to ferromagnetic fcc Co (lower in r²SCAN than its usual form), antiferromagnetic δ-Mn (lower in r²SCAN than its usual form) and orthorhombic S₈.", "The MnS in the mixture lies 45 meV per atom below its usual form, which is in space group Fm-3m (COD 9008675).", "The relaxed crystal is itself among the listed phases, one built by analogy with a form of Co₈FeS₈.", "In its magnetic order, a distortion shifts atoms by up to 0.02 Å, which is averaged out in the structure that is given. Before that averaging, Mn has 6 S (1 at 2.44, 4 at 2.48 and 1 at 2.50 Å)."]}, "run_times": {"relaxation_and_ground_state": ["The learned potential PET-OMat, first guess at the structure, which DFT may not use (17 atoms): 10 s on 4 vCPUs (AMD EPYC).", "r²SCAN single point, 15 runs (17 atoms, spin-polarised): from 11 s (4×4×4 k-mesh, light settings) to 53 s (4×4×4 k-mesh) on 4 vCPUs, summing to 6.8 min.", "r²SCAN single point, 19 runs (spin-polarised): from 8 s (17 atoms, 7×7×7 k-mesh) to 57 s (34 atoms, 216 k-points) on 16 vCPUs, summing to 7.9 min.", "r²SCAN relaxation, 5 runs (spin-polarised): from 18 s (17 atoms, 5×5×5 k-mesh, 8 steps) to 76 s (34 atoms, 96 k-points, 11 steps) on 16 vCPUs (AMD EPYC), summing to 3.7 min.", "r²SCAN single point with band energies (17 atoms, 432 k-points, bands at 90 k-points, spin-polarised): 42 s on 16 vCPUs (AMD EPYC).", "Together these used 3.7 vCPU-hours."]}}